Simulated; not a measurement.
{"formula": "Ba2Cd(OH)6", "space_group": "P2_1/c", "property": "electric field gradients and quadrupole couplings", "method": {"name": "r²SCAN", "program": "dft", "known_error": "In our tests on 74 crystals, 83 quadrupole couplings of various elements lay typically 10% from the measured ones, and within 25% four times in five, though small ones can be far off."}, "notes": ["The gradients are for atoms at rest. Vzz is the tensor's principal value of largest size. A coupling is the size of eQVzz/h, for the isotope's tabulated quadrupole moment Q (Stone, IAEA, INDC(NDS)-0833, 2021). A site's number counts its element's sites in the structure's order.", "Our tests had no ²H. Where water or a CH₃, NH₃ or NH₄ group turns, a measured coupling is an average, and can be far smaller.", "The remaining notes are on the crystal's structure and ground state.", "The gap in r²SCAN is typically 20 to 30% too narrow, by our tests."], "caution": "Some of these results are doubtful; see the notes after them.", "structure": {"cell": {"a": 6.046, "b": 6.554, "c": 10.498, "beta": 124.63}, "sites": [["Ba", "4e", 0.274, 0.0668, 0.7457], ["Cd", "2a", 0, 0, 0], ["O", "4e", 0.164, 0.0295, 0.2573], ["O", "4e", 0.2252, 0.7088, 0.0415], ["O", "4e", 0.3809, 0.2154, 0.0513], ["H", "4e", 0.2947, 0.1787, 0.4731], ["H", "4e", 0.3076, 0.5681, 0.8178], ["H", "4e", 0.3162, 0.7105, 0.9898]], "relaxed_in": "r²SCAN", "starting_structure": "a guess, made by putting other elements into another crystal's structure, and relaxing or resizing it with learned potentials"}, "values": {"sites": {"Ba": {"Vzz_1e21_V_per_m2": -4.11, "asymmetry": 0.89, "isotope": "137Ba", "quadrupole_coupling_size_MHz": 23.5, "highest_NQR_line_MHz": 13.2}, "Cd": {"Vzz_1e21_V_per_m2": 10.8, "asymmetry": 0.43}, "O1": {"Vzz_1e21_V_per_m2": 11.9, "asymmetry": 0.4, "Vzz_axis": "towards a neighbouring H", "isotope": "17O", "quadrupole_coupling_size_MHz": 7.36, "highest_NQR_line_MHz": 2.14}, "O2": {"Vzz_1e21_V_per_m2": 12.0, "asymmetry": 0.31, "Vzz_axis": "towards a neighbouring H", "isotope": "17O", "quadrupole_coupling_size_MHz": 7.41, "highest_NQR_line_MHz": 2.18}, "O3": {"Vzz_1e21_V_per_m2": 11.7, "asymmetry": 0.31, "Vzz_axis": "towards a neighbouring H", "isotope": "17O", "quadrupole_coupling_size_MHz": 7.26, "highest_NQR_line_MHz": 2.14}, "H1": {"Vzz_1e21_V_per_m2": 4.13, "asymmetry": 0.0, "isotope": "2H", "quadrupole_coupling_size_MHz": 0.285, "highest_NQR_line_MHz": 0.214}, "H2": {"Vzz_1e21_V_per_m2": 4.11, "asymmetry": 0.03, "isotope": "2H", "quadrupole_coupling_size_MHz": 0.284, "highest_NQR_line_MHz": 0.216}, "H3": {"Vzz_1e21_V_per_m2": 4.21, "asymmetry": 0.0, "isotope": "2H", "quadrupole_coupling_size_MHz": 0.291, "highest_NQR_line_MHz": 0.218}}}, "ground_state": {"method": "r²SCAN", "program": "dft", "energy_above_hull_meV_per_atom": 0, "magnetic_order": "none"}, "notes_on_the_results": {"notes": ["By Löwdin's projections, O1's p orbital along the axis of Vzz holds 1.49 electrons, and the two across it 1.81 each on average; O2's p orbital along the axis of Vzz holds 1.49 electrons, and the two across it 1.81 each on average; O3's p orbital along the axis of Vzz holds 1.49 electrons, and the two across it 1.81 each on average. These counts move charge from anions to cations, so they compare only between sites with like neighbours, and to about 0.03 electron. In our tests such counts followed large changes of a gradient, but not always those of about 10%.", "Where the asymmetry is near 1, Vzz's sign and axis say little."]}, "run_times": {"this_property": ["r²SCAN single point with electric field gradients (30 atoms, 120 k-points): 8 s on 16 vCPUs (AMD EPYC).", "r²SCAN single point (30 atoms, 120 k-points): 13 s on 16 vCPUs (AMD EPYC).", "Together these used 5.6 vCPU-minutes."]}}